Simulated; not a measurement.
{"formula": "PbTe", "space_group": "Fm-3m", "property": "the electronic permittivity and Born charges in a chosen functional, on the same structure", "method": {"name": "the electrons' response, starting from the crystal as relaxed in r²SCAN+rVV10", "program": "our DFT code", "settings": {"functional": "r2scan"}, "run_in": "r²SCAN", "as_run": ["Our DFT code calculated the response to a field by perturbation theory in r²SCAN, on the structure from r²SCAN+rVV10."], "by_quantity": ["birefringence: r²SCAN, on the structure from r²SCAN+rVV10, of the electrons alone, at long wavelengths; in size", "electronic permittivity: r²SCAN, on the structure from r²SCAN+rVV10", "refractive index: r²SCAN, on the structure from r²SCAN+rVV10, of the electrons alone, at long wavelengths"], "in_general": "Perturbation theory in the chosen functional, with no U, gives the electrons' response to a uniform field, with local fields and exchange and correlation. The structure and magnetic order stay the ground state's, so a difference between functionals is the electrons' alone. Against about 20 crystals' measurements, the mean permittivity in PBEsol was typically 10% high, in r²SCAN 4% high and in HSE06 2% off, more at narrow gaps. Our DFT code, or in a repeat VASP, gives the permittivity and the Born charges, and our own scripts impose the crystal's symmetry and the charges' sum rule, and take square roots for the indices."}, "notes": ["Our DFT code calculated the response to a field by perturbation theory in r²SCAN, on the structure from r²SCAN+rVV10."], "structure": {"cell": {"a": 6.492}, "sites": [["Pb", "4a", 0, 0, 0], ["Te", "4b", 0.5, 0.5, 0.5]], "relaxed_in": "r²SCAN+rVV10", "starting_structure": "a measured one from the Crystallography Open Database"}, "values": {"electronic_permittivity_in_r²SCAN": 23.45, "refractive_index_in_r²SCAN": 4.843, "birefringence_in_r²SCAN": 0}, "notes_on_the_results": {"notes": ["Electronic permittivity ε∞, with the ions held: 23.45. Well below the gap and above the vibrations, the mean gives a refractive index of 4.843.", "Born charges in e, as means over directions: Pb +5.77, Te −5.77."]}, "run_times": {"this_calculation": ["Our DFT code, r²SCAN single point (2 atoms, 7×7×7 k-mesh): 1 s on 4 vCPUs (Intel Xeon).", "Our DFT code, r²SCAN DFPT permittivity and Born charges with their ground state (2 atoms, 7×7×7 k-mesh, 12×12×12 non-uniform k-mesh for the field's response in a reduced basis): 47 s on 4 vCPUs (Intel Xeon).", "Together these used 3.2 vCPU-minutes."]}}